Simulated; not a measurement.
{"formula": "CrFe2", "space_group": "P-3m1", "property": "orbital make-up of the electronic states", "method": {"name": "r²SCAN, with Löwdin's projections of the states", "program": "our DFT code", "known_error": "In our tests on 61 crystals, our DFT code and VASP agreed within 0.05 eV on a centre and 1 point on a share nine times in ten, but another choice of orbitals often changes a share by 10 to 60% of itself, and typically moves a centre by 0.1 eV, or by 0.3 for an early metal's d and 0.7 for a metal's p."}, "notes": ["Our DFT code projects the states on free atoms' orbitals, made orthogonal by Löwdin's method, and our own script averages over energy, so counts and shares are approximate.", "A shell's centre is the mean energy of the middle 80% of its filled states, over all its element's atoms, and its marks are the means around their 10% and 90% points. Its count includes its share of the bonds, so a formally empty shell has one too.", "Energies are from the Fermi level, and states are counted down to −12 eV, or −17 for Cr 3d. A shell may have gaps between its marks, so its centre is a mean and needn't be a level. Weight in a distant band can pull a mark far out, and the centre too.", "Densities of states are of both spins, and are converged to about 5%, except beside narrow peaks and in dips. Those at the Fermi level are averaged over about 0.1 eV, so beside a steep edge they take in its tail.", "The rest of the states lies in shells that aren't named, such as most elements' outer s, or in no orbital, as between the atoms. Most metals' empty p shells aren't projected on, so their neighbours' counts and shares take in part of that weight.", "The remaining notes are on the crystal's structure and ground state.", "r²SCAN puts the magnetic metals Cr, Fe and Co too low in energy beside many of their compounds, so one that has been made can seem unstable, most of all where that element is among its competing phases.", "r²SCAN can give a metal moments that are too large, or that the real one lacks, and can choose the wrong order."], "caution": "The crystal's structure or ground state is in some doubt; see the notes after the results.", "structure": {"cell": {"a": 4.038, "c": 2.432}, "sites": [["Cr", "1a", 0, 0, 0], ["Fe", "2d", "1/3", "2/3", 0.3318]], "relaxed_in": "r²SCAN", "starting_structure": "a calculated one from the Alexandria database"}, "values": {"filled_shells": {"Cr 3d": {"electrons_per_atom": 5.2, "centre_eV": -2.37, "lower_mark_eV": -4.5, "upper_mark_eV": -0.5}, "Fe 3d": {"electrons_per_atom": 6.7, "centre_eV": -2.82, "lower_mark_eV": -4.8, "upper_mark_eV": -1.0}}, "states_at_the_fermi_level_per_eV_per_atom": 0.81, "mean_states_per_eV_per_atom_in_ranges_from_the_fermi_level": {"−1.5 to 0 eV": 0.99, "−0.3 to 0 eV": 0.71, "0 to 0.3 eV": 0.73, "0 to 1.5 eV": 1.2}, "shares_at_the_fermi_level_percent": {"Cr 3d": 53, "Fe 3d": 37, "the rest": 10}, "states_at_the_fermi_level_per_eV_per_atom_of_its_element": {"Cr 3d": 1.29, "Fe 3d": 0.45}}, "ground_state": {"method": "r²SCAN", "program": "our DFT code", "energy_above_hull_meV_per_atom": 190, "magnetic_order": "ferrimagnetic"}, "notes_on_the_results": {"notes": ["Within 1.5 eV of the Fermi level the density of states, per eV and atom and averaged over about 0.1 eV, is highest (1.98) at +1.10 eV. Within 1.5 eV of the Fermi level it is lowest (0.61) at −0.45 eV.", "The remaining notes are on the crystal's structure and ground state.", "Learned potentials relaxed some other structures of this formula and put them higher, and DFT didn't calculate them, so one may still be lower."]}, "run_times": {"this_property": ["Our DFT code, r²SCAN single point with density of states (3 atoms, 1,400 k-points, 9,747-point k-mesh for the density of states, spin-polarised): 50 s on 4 vCPUs (AMD EPYC)."]}}